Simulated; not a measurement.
{"material": "amorphous W₇₀N₃₀", "nominal_atomic_percent": {"N": 30, "W": 70}, "how_its_cells_were_made": "The learned potential PET-MAD-S 1.6 cooled 6 melts of about 100 atoms (starting temperature 4200 to 4500 K) at 92 to 99 K/ps, with its pressure corrected to DFT's, to 45% of their starting temperature, and then to 300 K in a few ps. VASP, in r²SCAN at one k-point, without spin, then relaxed each glass's atoms and volume at 0 K. Springs keep nitrogen atoms from pairing while a cell is hot, so a real melt might lose that nitrogen as gas. So fast a quench leaves more disorder than a real glass has, and the composition may really crystallise or unmix.", "cell": "Number 4 of 6. One cell's values scatter about the glass's.", "atoms_in_the_cell": {"N": 30, "W": 70}, "structure": {"method": "A learned potential's quench, relaxed in r²SCAN by VASP.", "cubic_cell_side_angstrom": 11.089, "positions_angstrom": {"N": [[10.74, 10.45, 0.97], [4.35, 2.31, 7.9], [6.17, 5.6, 6.99], [1.58, 7.23, 1.89], [9.24, 2.95, 7.56], [5.59, 3.99, 10.1], [4.02, 5.15, 2.23], [7.7, 0.15, 5.66], [6.37, 0.73, 8.52], [2.6, 0.08, 1.43], [3.81, 2.63, 0.73], [6.88, 8.3, 4.97], [1.79, 6.46, 4.48], [7.79, 6.25, 10.24], [4.16, 5.51, 5.31], [4.56, 8.67, 3.55], [5.14, 6.27, 0.12], [3.27, 8.83, 0.79], [0.4, 10.81, 6.97], [0.49, 2.11, 6.88], [5.5, 8.91, 10.53], [5.04, 2.15, 4.28], [4.07, 10.94, 5.61], [1.25, 4.51, 7.43], [6.7, 3.1, 6.85], [8.71, 8.64, 7.21], [6.69, 7.07, 2.55], [6.32, 4.66, 3.95], [9.84, 10.99, 9.47], [2.92, 3.82, 9.46]], "W": [[1.36, 7.46, 6.31], [9.66, 6.74, 6.24], [6.82, 2.72, 3.26], [8.47, 7.13, 3.75], [3.61, 1.91, 9.82], [2.28, 4.83, 5.66], [10.72, 9.04, 7.43], [4.22, 0.16, 7.69], [6.35, 2.7, 8.79], [10.59, 3.83, 6.23], [10.92, 5.6, 4.24], [0.86, 7.95, 9.45], [7.62, 4.28, 10.76], [1.95, 0.02, 3.44], [9.28, 9.46, 2.14], [8.23, 2.09, 5.97], [10.03, 1.02, 7.85], [8.48, 7.71, 9.03], [3.86, 7.61, 10.41], [2.17, 5.47, 2.67], [2.65, 5.64, 8.55], [8.81, 4.82, 2.15], [8.55, 0.43, 3.71], [3.85, 4.71, 0.05], [5.84, 5.78, 9.1], [7.9, 7.14, 0.96], [2.82, 10.45, 10.59], [1.48, 2.93, 3.72], [1.69, 0.26, 8.53], [7.36, 9.41, 11.01], [10.83, 0.81, 2.37], [1.06, 3.72, 10.21], [0.02, 3.83, 1.55], [10.61, 7.0, 1.98], [1.91, 2.0, 1.09], [5.85, 2.57, 0.62], [8.08, 4.7, 7.57], [0.11, 0.96, 5.26], [4.77, 4.04, 6.81], [7.36, 10.43, 7.58], [5.6, 8.7, 8.56], [2.94, 8.77, 8.11], [9.73, 2.96, 3.83], [4.98, 9.13, 5.59], [3.28, 1.81, 5.31], [1.46, 6.15, 0.11], [4.34, 10.07, 2.03], [10.92, 8.88, 4.19], [8.03, 0.89, 10.06], [2.27, 2.75, 7.63], [10.04, 9.35, 10.52], [10.94, 5.76, 8.31], [5.96, 5.27, 1.98], [5.94, 0.42, 4.74], [7.05, 7.32, 6.64], [4.21, 1.53, 2.53], [2.13, 10.11, 5.88], [4.39, 4.08, 4.0], [8.69, 9.35, 5.24], [10.86, 1.22, 10.73], [6.64, 9.07, 3.12], [6.69, 0.28, 1.67], [5.46, 11.03, 10.21], [2.71, 8.29, 3.93], [4.3, 6.72, 6.9], [9.59, 3.27, 9.53], [8.74, 2.19, 1.24], [9.91, 5.85, 10.66], [8.01, 4.8, 4.88], [1.36, 9.18, 1.54]]}}, "density": {"method": "The volume that VASP's r²SCAN gave after the learned potential's quench.", "known_error": "Against 31 measured amorphous metals it was 3% high on average, and its root-mean-square error in a change was 9%.", "g_per_cm3": 16.2}, "resistivity": {"method": "Calculated by the Kubo–Greenwood formula, in r²SCAN without spin, by our plane-wave PAW DFT code, at 500 eV on a shifted 3×3×3 mesh. The formula's delta function is broadened to a half-width of 0.1 eV at 1/e of its height. The conductivity is averaged over the axes. The structure is VASP's relaxed one, with no thermal motion, so the temperature enters only by the Fermi function. Spin–orbit coupling, localisation beyond the cell, and a real sample's impurities, voids and surfaces are left out.", "known_error": "It narrowly missed our bar on 93 measured amorphous metals with under 40% of Mn, Fe and Co. It was about 10% low on average, and the root-mean-square error of the logarithm was 26% (32% among films), against 53% for one constant. By a split made afterwards, the 71 that are based on transition metals give 21% against 28%, with 83% of clearly different pairs in the right order, where our bar is 85%. All ten that measure over 300 µΩ cm came out at 0.4 to 0.7 of that. Only one of the 93 held nitrogen, and none was a boride or phosphide of an early transition metal.", "cautions": ["Some of these results are doubtful; see the notes after them."], "at_300_k_microohm_cm": 197.0, "at_other_broadenings_microohm_cm": {"0.05 eV": 214.0, "0.2 eV": 188.0, "0.4 eV": 177.0}, "notes_on_the_results": {"cautions": ["In this cell, the program found no broadening at which the conductivity is level at 300 K.", "Among the checked alloys that were calculated at 100 to 200 µΩ cm, one constant did as well as this method (22%), so a small difference from another such alloy may not be real."]}}, "density_of_states": {"method": "Our sums over the same levels, in r²SCAN without spin, by our plane-wave PAW DFT code, each broadened by exp(−x²/s²) with s = 0.15 eV, and counting both spins.", "known_error": "It wasn't checked against measurements. A measured Sommerfeld coefficient is larger than the bare one, by the electrons' coupling to vibrations and spins.", "at_the_fermi_level_per_ev_and_atom": 0.46}, "run_times": ["r²SCAN ground state and Kubo–Greenwood sums in our DFT code (100 atoms): 179 s on 16 vCPUs (AMD EPYC)."]}